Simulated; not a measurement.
{"material": "amorphous B₄₂Si₂₉H₁₆N₁₃ at 2.162 g/cm³", "nominal_atomic_percent": {"B": 42.0, "H": 16.0, "N": 13.0, "Si": 29.0}, "how_its_cells_were_made": "Learned potentials (NEPs) cooled 6 melts of about 113 atoms (starting temperature 2700 to 3100 K) at 5.8 to 26 K/ps, at the stated density. Of several coolings of each, the amorphous one of lowest energy was annealed by the learned potential PET-MAD. The amorphous ones were 6 from NEP89. VASP, in r²SCAN+rVV10 without spin, then relaxed each glass's atoms at 0 K. Springs hindered gas molecules from forming while it was hot. The density is an input. So fast a quench leaves far more dangling bonds than a real film has, and the composition may really crystallise or unmix.", "cell": "Number 6 of 6. One cell's values scatter about the glass's.", "atoms_in_the_cell": {"B": 47, "H": 18, "N": 15, "Si": 32}, "structure": {"method": "A learned potential's quench, last relaxed in r²SCAN+rVV10 by our DFT code.", "cubic_cell_side_angstrom": 10.789, "positions_angstrom": {"B": [[3.55, 2.7, 9.24], [3.84, 8.13, 0.58], [2.13, 2.38, 4.51], [8.92, 6.3, 9.93], [4.31, 4.11, 10.19], [10.25, 3.74, 5.08], [5.37, 9.35, 5.94], [3.1, 8.95, 2.05], [6.07, 1.74, 10.57], [4.46, 6.78, 5.01], [4.26, 6.64, 3.35], [10.0, 3.59, 3.27], [3.31, 9.78, 8.56], [4.17, 7.11, 6.74], [4.11, 3.71, 1.13], [2.34, 9.19, 0.54], [4.12, 5.49, 6.22], [5.38, 2.94, 9.4], [0.74, 3.74, 2.37], [9.51, 9.98, 2.75], [0.02, 2.16, 2.56], [2.58, 10.74, 10.13], [7.19, 7.45, 8.44], [6.73, 9.66, 5.06], [6.27, 0.99, 3.77], [0.47, 4.65, 3.88], [2.06, 3.91, 3.57], [3.35, 2.56, 7.52], [1.11, 0.83, 9.98], [7.22, 3.96, 0.88], [5.7, 3.44, 0.27], [4.44, 8.01, 2.4], [2.81, 3.34, 10.79], [0.65, 8.64, 0.43], [3.53, 9.36, 10.18], [1.46, 9.0, 1.98], [9.19, 1.66, 8.51], [0.89, 1.33, 3.84], [2.98, 2.2, 1.37], [0.55, 2.21, 5.39], [10.05, 2.08, 4.19], [2.79, 1.59, 10.47], [1.32, 3.81, 5.22], [1.83, 2.35, 2.69], [7.21, 5.62, 4.3], [7.85, 3.66, 5.53], [4.31, 9.82, 2.92]], "H": [[7.64, 2.54, 5.94], [8.5, 2.4, 7.88], [6.62, 6.6, 0.99], [4.67, 10.58, 2.03], [9.07, 10.61, 5.77], [0.97, 7.75, 10.45], [1.85, 5.9, 0.87], [7.6, 3.15, 1.78], [5.16, 4.96, 5.92], [8.13, 3.72, 10.75], [9.0, 4.0, 2.81], [4.24, 5.22, 9.74], [6.55, 8.47, 0.67], [3.74, 7.0, 0.2], [6.06, 3.25, 8.47], [5.32, 8.95, 2.93], [7.88, 7.97, 10.32], [4.53, 6.01, 7.38]], "N": [[7.63, 6.71, 7.21], [5.74, 1.98, 3.04], [9.32, 5.29, 8.97], [8.99, 8.67, 2.25], [9.22, 6.29, 0.61], [9.99, 7.47, 4.52], [5.95, 8.2, 8.71], [10.61, 6.59, 7.0], [6.9, 4.19, 4.59], [7.48, 8.47, 4.81], [8.1, 7.38, 9.53], [7.84, 6.23, 3.17], [9.1, 4.39, 5.97], [7.1, 0.17, 4.42], [5.21, 7.76, 5.91]], "Si": [[1.26, 4.55, 0.62], [10.63, 8.0, 6.01], [4.0, 10.37, 4.91], [6.35, 0.11, 9.51], [0.27, 6.56, 3.43], [8.66, 10.57, 9.0], [2.41, 7.53, 3.51], [0.14, 4.69, 9.41], [8.85, 0.43, 4.09], [1.99, 9.02, 5.29], [8.54, 7.79, 3.65], [0.05, 2.36, 9.26], [10.14, 7.52, 1.46], [2.53, 4.41, 6.74], [5.35, 3.39, 4.18], [3.85, 1.95, 5.56], [10.5, 10.26, 10.48], [2.6, 8.11, 7.57], [4.93, 1.79, 1.45], [9.77, 9.99, 7.03], [9.13, 5.66, 7.22], [0.33, 1.17, 7.12], [0.67, 10.17, 3.44], [7.76, 5.78, 1.47], [5.65, 8.86, 10.35], [6.88, 7.07, 5.69], [5.25, 9.68, 7.87], [3.83, 4.71, 2.9], [1.28, 6.08, 7.88], [7.94, 2.08, 0.43], [9.73, 0.86, 1.46], [2.49, 0.84, 8.18]]}}, "density": {"method": "It's an input.", "g_per_cm3": 2.16}, "pressure": {"method": "The static pressure at that density, in r²SCAN+rVV10 by our DFT code.", "known_error": "It was within 1.5 GPa of VASP's in 19 films. It depends on the quench, and isn't a prediction of a deposited film's stress.", "gpa": -2.0}, "thermal_conductivity": {"method": "Calculated by the harmonic theory of Allen and Feldman, in r²SCAN+rVV10 without spin, by our plane-wave PAW DFT code. That relaxed the cell's atoms again at its volume, to 0.003 eV/Å, and found its force constants by perturbation theory, at 500 eV and the k-point (¼, ¼, ¼). They were interpolated to 4×4×4 wavevectors, with the long-ranged forces of the Born charges. A mode's diffusivity sums its couplings to the others by the heat flux, and we gave that sum's delta function a Gaussian's standard deviation of 1.7 meV, which is four spacings of the lower half of the modes. The modes have Bose–Einstein statistics, and the structure is frozen at every temperature. Anharmonicity, the long free paths of sound waves, any electrons' heat and a film's interfaces are left out.", "known_error": "It failed its check, and can read far too low. For 17 films of silicon nitride, silicon and carbon at room temperature, it gave a median 0.7 of the measured value, and 0.4 to 1.0 for eight in ten. It told them apart no better than one constant does. Hydrogenated silicon came out at a third of the measured value, and a bulk diamond-like carbon at under a tenth. Three carbon films read 0.8 to 1.5 at room temperature, and 0.4 to 0.9 at 100 K.", "cautions": ["Some of these results are doubtful; see the notes after them."], "at_300_k_w_per_m_k": 0.791, "along_x_y_and_z_at_300_k_w_per_m_k": [0.756, 0.809, 0.809], "by_temperature_w_per_m_k": {"100 K": 0.374, "150 K": 0.544, "200 K": 0.659, "250 K": 0.737, "300 K": 0.791, "400 K": 0.859, "500 K": 0.896, "600 K": 0.919}, "notes_on_the_results": {"cautions": ["In this cell, halving or doubling the Gaussian changes the value at 100 K by 16%."]}}, "dielectric_response": {"method": "Perturbation theory in r²SCAN+rVV10 by our DFT code, on a shifted 2×2×2 mesh, with the ions' part from the harmonic modes at Γ. One soft mode can dominate that part in a cell.", "known_error": "These weren't checked against measurements, and defect levels in a quenched cell's gap can inflate them. In 16 cells the electronic constant was a median 7% above that of a method in VASP, and the static one 11%.", "electronic_dielectric_constant": 11.6, "static_dielectric_constant": 17.1, "mean_born_charges_e": {"B": 0.02, "H": -0.37, "N": -2.88, "Si": 1.53}}, "run_times": ["r²SCAN+rVV10 relaxation, perturbation theory with a field and Allen–Feldman sums in our DFT code (112 atoms): 789 s on 16 vCPUs (AMD EPYC)."]}